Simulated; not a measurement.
{"fragment": "Ti(C2H5)(CH3)Cl2", "formula": "TiC3H8Cl2", "face": "γ-TiAl(110)", "about": "Part of a network of reactions for the thermal atomic layer deposition of TiAl on itself. The slab was cut from the crystal at rev-vdW-DF2's lattice (a = 2.808, c = 4.064 Å), and is 8.4 Å thick, with its lowest 57% of atoms held and Al outermost. Its indices are those of the usual four-atom cell, whose a is √2 times that one. In rev-vdW-DF2 it had the lowest surface energy, by only 1 to 3%, of 8 endings of 5 low-index faces that aren't polar, each in its smallest cell, at chemical potentials midway between those of the film's equilibria with its two neighbouring solids. In rev-vdW-DF2's tests of this slab with Cl, CO and an adatom, a finer k-mesh than the energies' moved an energy of adsorption by up to 0.02 eV (1.3%), a wider cell (where the site was the same) by 0.02 eV (1.4%), and more held layers by 0.09 eV (6.0%), where the percentages are of those energies' mean size. The film is taken to be this form of the crystal, though it may grow in another, or be amorphous. The clean slab has no moment in rev-vdW-DF2, but r²SCAN+rVV10 has a magnetic state that is 5 meV an atom lower, which isn't used.", "method": "Plane-wave PAW DFT. rev-vdW-DF2 made the structures and vibrations, from starts that learned potentials proposed, and r²SCAN+rVV10, optB88-vdW and RPBE are single points on those structures. optB88-vdW is close kin to rev-vdW-DF2, so their agreement shows little, and RPBE has no dispersion, so it binds large fragments too weakly. A star marks what is adsorbed. Each fragment is alone in its cell on a clean face, where a film that grows is crowded and rough. Energies are electronic, with no zero-point energy unless they say so. The slab is Al48Ti36, with its lowest 48 atoms held, in a cell of 1.37 nm² by 25 Å, with a dipole correction. Its k-mesh is 2×2 shifted for structures and 3×3 for energies, which are extrapolated from a Gaussian smearing of 0.2 eV. Each energy had a search for lower electronic states. rev-vdW-DF2's also tested for a magnet, and the other methods have spin only where it found one. Free molecules and solids were relaxed in rev-vdW-DF2 too, in cells and meshes of their own, and each method has one cutoff for them and the slab. Atoms count as bonded within 1.22 times the sum of their covalent radii plus 0.1 Å, and hollows of different stacking aren't told apart. Wavenumbers are with the slab held still, so by the reduced mass the stretch of a bond to one of its atoms is too low, by up to about half where that atom is much the lighter.", "search": "The learned potential PET-MAD relaxed 112 starts, which were made by docking it at random sites. It then tried 96 changes to the lowest. Another learned potential relaxed 144 more starts. DFT relaxed 4 of the proposed structures.", "known_errors": ["Against 9 binding energies of H, O and small molecules on Ru, Rh and Ir, derived from measurements, the mean absolute error was 0.33 eV (29% of the mean size) in rev-vdW-DF2, 0.49 (43%) in r²SCAN+rVV10, 0.33 (29%) in optB88-vdW and 0.29 (25%) in RPBE. In rev-vdW-DF2, all of them were too strong. RPBE's error is mostly that of NH₃ and two alkanes, which it binds too weakly or not at all. In rev-vdW-DF2, 7 differences between them of over 0.2 eV (0.61 on average) were 25% off, and 100% had the right sign. So rev-vdW-DF2 missed our pass mark (0.2 eV and 25%, with differences under 50% off and 85% right in sign). Trends between faces are barely tested. No measured case had a halogen, a precursor or a large ligand, or was on Mo or a compound.", "In all 26 whole reactions that were checked against tabulated enthalpies (of metal halides, carbonyls and RuO₄), all four methods put the way from the gaseous precursor to the film too far uphill, by a mean 1.6 to 1.9 eV a molecule (47% to 57% of the mean size). Their spread doesn't show this error, and how it's shared among the steps is unknown.", "A random 75 early fragments were searched again, about three times as hard and from another seed. In rev-vdW-DF2 that found a state over 0.1 eV lower (3% of a mean formation energy) in 6 of them, by at most 0.8 eV. The larger ones among them had had about 50 to 65 starts on PET-MAD, where later ones have 112."], "first_starts_that_became_something_else_on_PET-MAD": {"Ti(C2H5)(CH3)Cl* + Cl*": 5, "Ti(C2H5)Cl2* + CH3*": 1}, "formation_energy_eV": {"reaction": "Ti(solid) + 3 CH4(g) + 2 HCl(g) → Ti(C2H5)(CH3)Cl2* + 3 H2(g)", "rev-vdW-DF2": -2.56, "r²SCAN+rVV10": -2.76, "optB88-vdW": -2.8, "RPBE": -0.88, "range": "1.92 eV, 85% of their mean size (0.24 eV without RPBE)", "signs": "agree"}, "in_rev-vdW-DF2": {"bonded": "Ti to 4 Al and 1 Ti; C to 1 Al (×2); Cl to 1 Al (×2)", "bonds_to_the_slab_Å": {"Ti1–Ti(s)": [2.71], "Ti1–Al(s)": [2.72, 2.72, 2.96, 2.96], "C2–Al(s)": [2.18], "C9–Al(s)": [2.16], "Cl13–Al(s)": [2.35], "Cl14–Al(s)": [2.36]}, "own_bonds_Å": {"Ti1–C2": 2.38, "Ti1–H4": 2.12, "C2–C5": 1.54, "Ti1–C9": 2.33, "Ti1–Cl13": 2.48, "Ti1–Cl14": 2.47}, "bader_charge_e": -1.75, "bader_charges_e": {"Ti1": 1.15, "C2": -0.63, "C5": 0.02, "C9": -0.7, "Cl13": -0.78, "Cl14": -0.78}, "work_function_eV": {"clean": 4.29, "with_it": 4.26}, "d_band_centre_of_the_bonded_atoms_when_clean_eV": 1.13, "largest_move_of_a_slab_atom_Å": 0.18, "poses_and_their_eV_above_it_on_the_structures_mesh": [["Ti to 4 Al and 1 Ti; C to 1 Al (×2); Cl to 1 Al (×2)", 0.0], ["Ti to 4 Al and 1 Ti; C to 1 Al (×2); Cl to 1 Al (×2)", 0.02], ["Ti to 4 Al and 1 Ti; C to 1 Al (×2); Cl to 1 Al (×2)", 0.08]], "structure_Å": "Ti1 0.00 0.00 1.49; C2 1.59 1.56 2.33; H3 1.22 2.60 2.37; H4 0.94 1.05 3.08; C5 3.02 1.49 2.89; H6 3.69 2.20 2.37; H7 3.47 0.49 2.78; H8 3.04 1.75 3.96; C9 1.54 -1.56 2.28; H10 1.13 -2.57 2.41; H11 1.19 -0.98 3.16; H12 2.63 -1.61 2.42; Cl13 -1.63 1.65 2.39; Cl14 -1.62 -1.63 2.40; Ti(s) -0.14 0.01 -1.22; Al(s) 1.90 -1.41 0.16; Al(s) -2.21 -1.40 0.13; Al(s) 1.90 1.43 0.18; Al(s) -2.21 1.41 0.12"}, "run_times": ["a search for a fragment's poses with the learned potential PET-MAD (98 atoms): 839 s on 16 vCPUs (Intel Xeon).", "relaxations with a learned potential, and not DFT (98 atoms): 11 s on one shared H100.", "rev-vdW-DF2 relaxation of a slab, 5 runs (84 to 98 atoms): 24 to 429 s each on 16 vCPUs (AMD EPYC, Intel Xeon).", "rev-vdW-DF2 single point on a slab, with a search for lower electronic states, 3 runs (84 to 98 atoms): 22 to 411 s each on 16 vCPUs (AMD EPYC, Intel Xeon).", "r²SCAN+rVV10 single point on a slab, with a search for lower electronic states, 2 runs (84 to 98 atoms): 85 to 296 s each on 16 vCPUs (AMD EPYC, Intel Xeon).", "optB88-vdW single point on a slab, with a search for lower electronic states, 2 runs (84 to 98 atoms): 35 to 50 s each on 16 vCPUs (AMD EPYC).", "RPBE single point on a slab, with a search for lower electronic states, 2 runs (84 to 98 atoms): 26 to 53 s each on 16 vCPUs (AMD EPYC).", "rev-vdW-DF2 force constants of an adsorbate by finite differences in the DFT code, 3 runs (98 atoms): 849 to 1,129 s each on 16 vCPUs (Intel Xeon)."]}